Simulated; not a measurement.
{"formula": "MgFe2(PO4)2(OH)2·8H2O", "space_group": "P-1", "property": "altermagnetism and spin splitting", "method": {"name": "r²SCAN+U (U = 2.5 eV on Fe)", "program": "dft", "known_error": "Its classing of a given order agreed with a second analysis for all 137 antiferromagnets in our tests, so it is as sure as the calculated order and structure."}, "notes": ["The remaining notes are on the crystal's structure and ground state.", "In our tests on oxides, the gap in r²SCAN with a U missed measured ones by 0.5 eV on average, and was about as often too wide as too narrow.", "r²SCAN+U can choose the wrong magnetic order, or give one to a crystal that really has none."], "structure": {"cell": {"a": 5.361, "b": 7.236, "c": 10.196, "alpha": 73.61, "beta": 78.71, "gamma": 68.05}, "sites": [["Mg", "1a", 0, 0, 0], ["Fe", "1f", 0.5, 0, 0.5], ["Fe", "1g", 0, 0.5, 0.5], ["H", "2i", 0.0861, 0.5972, 0.0919], ["H", "2i", 0.0859, 0.3102, 0.3137], ["H", "2i", 0.179, 0.5072, 0.7315], ["H", "2i", 0.2212, 0.6173, 0.9416], ["H", "2i", 0.3586, 0.9603, 0.7971], ["H", "2i", 0.4233, 0.6491, 0.1859], ["H", "2i", 0.4745, 0.9856, 0.1196], ["H", "2i", 0.4774, 0.4276, 0.2749], ["H", "2i", 0.4848, 0.6735, 0.4833], ["P", "2i", 0.0911, 0.93, 0.327], ["O", "2i", 0.0001, 0.5386, 0.6994], ["O", "2i", 0.077, 0.6902, 0.0022], ["O", "2i", 0.1675, 0.7163, 0.4263], ["O", "2i", 0.1829, 0.9059, 0.1786], ["O", "2i", 0.216, 0.9564, 0.657], ["O", "2i", 0.241, 0.0541, 0.3611], ["O", "2i", 0.3668, 0.2988, 0.4922], ["O", "2i", 0.3669, 0.9747, 0.8885], ["O", "2i", 0.4415, 0.4895, 0.8003]], "relaxed_in": "r²SCAN+U (U = 2.5 eV on Fe)", "starting_structure": "a measured one from the Crystallography Open Database"}, "values": {"is_altermagnet": false, "largest_spin_moment_within_a_sphere_μB": 4.05}, "ground_state": {"method": "r²SCAN+U", "program": "dft", "energy_above_hull_meV_per_atom": 0, "magnetic_order": "antiferromagnetic"}, "notes_on_the_results": {"notes": ["In the calculated order, spins are opposed in all of the Fe1–Fe2 pairs at 3.61 Å. An element's sites are numbered as they come in the structure. The real crystal's pattern can be another.", "It isn't an altermagnet, since a translation takes one spin's atoms to the other's, which makes the two spins' bands the same at every k-point. None of the orders that were searched is one."]}}